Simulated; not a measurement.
{"formula": "Rh2TiAl", "space_group": "I4/mmm", "property": "optical response and colour of a metal", "method": {"name": "r²SCAN", "program": "dft", "known_error": "In our tests on 21 metals, its reflectance near 633 nm missed the measured one by 4 percentage points in the median, but by 19 to 28 in copper, TiN and AuAl₂, and in an earlier test by 38 in VN."}, "notes": ["The spectrum is that of independent particles, without local fields or spin–orbit coupling. The free electrons' damping isn't calculated, but taken as 0.1 eV. The transitions between bands are smeared by 0.1 eV, and their lifetimes, which would smooth peaks and dips, are left out.", "A reflectance is a flat surface's at normal incidence, and the colour is that of its mirror reflection in daylight. They and ε are means over polarisations. The film is free-standing and has that mean ε, and the sunlight is AM1.5G. The sphere is far smaller than the wavelength, and a value for a range is a mean over photon energy. The dip is the lowest clear local minimum from 390 to 750 nm, and its place is only rough.", "The lowest plasmon is taken as the first energy at which ε₁ rises through zero with an ε₂ under 2, or under 5 if that zero is sharp. The strongest peak of energy loss can lie far higher. Over 8 eV ε₁ often grazes zero, so the plasmon can be many eV wide, and another zero could have counted. Its energy hasn't been tested against measurement."], "caution": "Some of these results are doubtful; see the notes after them.", "structure": {"cell": {"a": 4.134, "c": 6.566}, "sites": [["Rh", "4d", 0, 0.5, 0.25], ["Ti", "2a", 0, 0, 0], ["Al", "2b", 0, 0, 0.5]], "relaxed_in": "r²SCAN", "starting_structure": "a calculated one from the Open Quantum Materials Database"}, "values": {"unscreened_plasma_energy_of_free_electrons_eV": 4.38, "least_unscreened_plasma_energy_over_polarisations_eV": 1.6, "polarisation_of_plasmon_and_onset": "along c", "lowest_plasmon_eV": 17.32, "interband_onset_eV": null, "reflectance_percent": {"450 nm": 48, "550 nm": 48, "633 nm": 47, "650 nm": 47}, "permittivity_at_633_nm": {"ε1": 11, "ε2": 21}, "dip_in_reflectance": {"wavelength_nm": 640, "reflectance_percent": 47}, "interband_ε2": {"0.5 eV": 12, "0.75 eV": 15, "1 eV": 17, "1.25 eV": 17, "1.5 eV": 19, "2 eV": 21, "3 eV": 21, "5 eV": 11}, "colour_CIELAB": {"L*": 75, "a*": -1, "b*": 0, "C*": 1}, "sunlight_absorbed_by_an_opaque_piece_percent": 46, "daylight_through_a_10_nm_film_percent": 21, "width_of_hyperbolic_range_eV": 1.07, "absorption_of_a_small_sphere_in_water_um2_per_um3": {"400 to 700 nm": 9.5, "700 to 1350 nm": 5.2}, "mean_interband_ε2_from_800_to_2500_nm": 16}, "ground_state": {"method": "r²SCAN", "program": "dft", "energy_above_hull_meV_per_atom": 0, "magnetic_order": "none"}, "notes_on_the_results": {"notes": ["The free electrons' plasma energy is 4.38 eV (1.6 across c and 7.2 along c). The plasmon is given for light polarised along c, where the crystal conducts best. That polarisation's ε₁ first rises through zero at 1.72 eV, but with an ε₂ of 7.7 that is too damped to count as a plasmon. The lowest zero that is sharp, or has little loss, is the plasmon at 17.32 eV.", "Up to 8 eV, the mean ε₂ of the transitions between bands has local peaks of 21 at 1.9 eV and 25 at 3.8 eV. For light polarised along c, the ε₂ of the transitions between bands is already over 1 at 0.3 eV, the lowest energy that is looked at, so no onset is given. A clear window, in which it stays under 1 just above the plasmon, is looked for only where the plasmon lies under 5 eV.", "At 633 nm, by axis, ε is 13 + 27i across c and 5.5 + 8.4i along c. Depending on the polarisation, it reflects 54% across c and 33% along c, a contrast of 21 points.", "Between 0.5 and 5 eV, a small sphere of it in water absorbs with its most prominent peak at 1.64 eV, where its cross-section for each volume is 9.7 μm² per μm³ and ε is −2.3 + 7.8i for the polarisation that absorbs most. By 5 eV that cross-section has risen further, to 51. The sphere's plasmon needs ε₁ near −3.5 and a small ε₂.", "From 0.34 eV to 1.41 eV the crystal is hyperbolic: ε₁ is negative for one polarisation and positive for another, and in both larger in size than ε₂. The loss matters least at 0.58 eV, where ε is 31 + 18i across c and −130 + 30i along c. Its lower end is set by the positive ε₁, and just beyond it ε is 20 + 21i across c. Its upper end is set by the negative ε₁, and just beyond it ε is −8.9 + 9.2i along c.", "Its free electrons move almost only along one direction. Such a metal often opens a gap by a Peierls distortion, which needs a larger cell or less symmetry than the relaxation allows."]}, "run_times": {"this_property": ["r²SCAN single point with independent-particle optics (4 atoms, 1,024 k-points, 34 empty bands): 4.5 min on 4 vCPUs (AMD EPYC)."]}}